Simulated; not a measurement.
{"formula": "U3O8(OH)2", "space_group": "P-1", "property": "large polarons", "method": {"name": "r²SCAN, by Fröhlich's model and Feynman's solution of it, from the band masses, the Born charges and the vibrations at Γ", "program": "dft", "known_error": "In our tests on six simple semiconductors and halides, the electrons' coupling lay within 20% of the value that follows from measurements in five (listed by Devreese, arXiv:cond-mat/0004497) and was half of it in CuCl (whose measured phonon we took from memory), and holes, edges of d or f bands and compounds of Pb, Bi or Po weren't tested."}, "notes": ["Spin–orbit coupling is left out. Where an edge is made of the levels of U, other than s levels, it can change that carrier's mass severalfold, and the other values change with the mass.", "Masses are in electron masses, at the polar phonons' energy from each band edge, and α is the Fröhlich coupling. The model leaves out short-range forces, which can trap a carrier whatever its α.", "Here k is in the reciprocal vectors of the cell that is given.", "The remaining notes are on the crystal's structure and ground state.", "Where empty 5f levels set the gap, that in r²SCAN can be far narrower than a hybrid functional's, and we haven't tested it against measurement.", "With spin–orbit coupling a gap in r²SCAN is usually too narrow, so it needn't be nearer the real one than the gap without."], "caution": "Some of these results are doubtful; see the notes after them.", "structure": {"cell": {"a": 5.53, "b": 5.856, "c": 7.463, "alpha": 74.6, "beta": 72.29, "gamma": 73.58}, "sites": [["U", "1a", 0, 0, 0], ["U", "2i", 0.4487, 0.5616, 0.249], ["O", "2i", 0.0994, 0.9324, 0.2277], ["O", "2i", 0.2124, 0.3776, 0.3385], ["O", "2i", 0.3033, 0.6879, 0.9585], ["O", "2i", 0.3048, 0.6795, 0.5474], ["O", "2i", 0.3084, 0.2427, 0.851], ["H", "2i", 0.116, 0.7024, 0.5918]], "relaxed_in": "r²SCAN", "starting_structure": "a calculated one from the Materials Project"}, "values": {"electron_frohlich_coupling": 8.71, "electron_polaron_binding_meV": null, "electron_polaron_mass_m_e": null, "hole_frohlich_coupling": 4.9, "hole_polaron_binding_meV": 341, "hole_polaron_mass_m_e": 19, "mean_longitudinal_polar_phonon_meV": 65}, "ground_state": {"method": "r²SCAN", "program": "dft", "energy_above_hull_meV_per_atom": 0, "magnetic_order": "none"}, "notes_on_the_results": {"notes": ["Those differ slightly, which adds to the error of any difference between the runs, and can by itself fail a check.", "ε∞ is 4.05 and ε₀ is 11.8, and 1/ε∞ − 1/ε₀, as a mean over directions, is 0.161. The longitudinal polar modes that screen most lie between 32 and 113 meV. One mean stands for them only roughly.", "Electrons, at the zone-boundary point k = (0.5, 0.5, 0): the conductivity mass is 22, and α uses ⟨√m⟩² = 13. Summed over the polar modes, α is 8.71, and with a mean phonon of 65 meV the length √(ħ/2mω) is 2.1 Å. The polaron is bound by 714 meV, and its mass is 1300. By direction and band, the masses run from about 7.1 to 27 or more, so one mass stands for them only roughly. The polaron's binding and mass count as no value, since so strongly coupled a carrier may well trap itself and hop, which a large polaron's model doesn't describe. Many carriers would lie further from the edge than the band was followed, so the conductivity mass and the polaron's mass are rough.", "Holes, at the zone-boundary point k = (0.5, 0.5, 0): the conductivity mass is 4.6, and α uses ⟨√m⟩² = 4.0. Summed over the polar modes, α is 4.90, and with a mean phonon of 65 meV the length √(ħ/2mω) is 3.8 Å. The polaron is bound by 341 meV, and its mass is 19. By direction and band, the masses run from about 2.6 to 10 or more, so one mass stands for them only roughly. So heavy a carrier, with so short a length, may really be a small polaron, which this model doesn't describe. The band is no ellipsoid, and by a rough estimate its warping could change the polaron's mass by a tenth to a fifth. Another valley at a point near k = (0, 0, 0.01), 0.09 eV further from the gap, is left out.", "Each band within 0.12 eV of an edge is calculated out to 0.4 Å⁻¹ from it, and interpolated smoothly between the calculated directions. The conductivity mass is from the carriers' mean squared speed in those bands, by Boltzmann's weights. Their kT is set to two fifths of the phonons' energy, so that a parabolic band's current would be carried at that energy.", "For the coupling and the range of masses, a band is taken as a parabola in each direction, which understates α and the polaron's mass where it flattens further out. Where it doesn't reach the phonons' energy, the parabola is fitted where it comes nearest to that, and is rough. In the coupling, a split-off band counts by its Boltzmann factor at 300 K, or is left out if it's over 0.04 eV away and flat in some direction. A polaron's mass is the conductivity mass times the factor that Feynman's whole solution gives for the ellipsoid that best fits its band.", "The remaining notes are on the crystal's structure and ground state.", "Only estimates put some other structures of this formula higher, so one may still be lower. They rest on stored DFT results in the DFT code's r²SCAN+rVV10, shifted by a fit to the scale of the DFT code's r²SCAN. Only the shift depends on structures that a learned potential relaxed."]}, "run_times": {"this_property": ["r²SCAN DFPT Γ-point phonons, permittivity and Born charges with their ground state (15 atoms, 75 k-points, 144-point k-mesh for the field's response in a reduced basis, 600-point k-mesh for the sum of the electric susceptibility): 18 min on 16 vCPUs (AMD EPYC).", "r²SCAN single point with band energies (15 atoms, 48 k-points, bands at 189 k-points): 12 s on 16 vCPUs (AMD EPYC).", "r²SCAN single point with band energies, 3 runs (15 atoms, 48 k-points, bands at 7 k-points): 10 to 12 s each on 4 vCPUs (AMD EPYC), summing to 33 s.", "r²SCAN single point with band energies, 2 runs (15 atoms, 48 k-points): 17 s (bands at 8 k-points) and 30 s (bands at 15 k-points) on 4 vCPUs (Intel Xeon).", "Together these used 4.9 vCPU-hours."]}}